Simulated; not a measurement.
{"title": "Infrared bands before and after a step. SiH₂* → Si* + H₂(g), bridging the two atoms of one dimer (Si and Si) on Si(001)-2×1", "sort": "elimination from an adsorbed fragment", "process": "epitaxy on Si from the vapour, or its doping, pretreatment or contamination", "equation": "SiH₂* → Si* + H₂(g)", "surface": "Si(001)-2×1: rows of dimers, eight to a cell. It is clean but for the reacting site. The site is the two atoms of one dimer (Si and Si), which the group bridges. In the equation, * marks a group on the surface.", "series": [{"series": "elimination from an adsorbed fragment, as the reaction changes (crystal: Si; face: (001)-2×1; cover of the other sites: none; bridging the two atoms of one dimer (Si and Si))", "what_changes": "the reaction", "here": "SiH₂* → Si* + H₂(g)"}, {"series": "elimination from an adsorbed fragment, as the crystal changes (reaction: SiH₂* → Si* + H₂(g); face: (001)-2×1; cover of the other sites: none; site: the two atoms of one dimer, bridged)", "what_changes": "the crystal", "here": "Si, bridging the two atoms of one dimer (Si and Si)"}, {"series": "elimination from an adsorbed fragment, as the cover of the other sites changes (reaction: SiH₂* → Si* + H₂(g); crystal: Si; face: (001)-2×1; bridging the two atoms of one dimer (Si and Si))", "what_changes": "the cover of the other sites", "here": "none"}, {"series": "elimination from an adsorbed fragment, as the site changes (reaction: SiH₂* → Si* + H₂(g); crystal: Si; face: (001)-2×1; cover of the other sites: none)", "what_changes": "the site", "here": "bridging the two atoms of one dimer (Si and Si)"}, {"series": "elimination from an adsorbed fragment, as the top layers change (reaction: SiH₂* → Si* + H₂(g); crystal: Si; face: (001)-2×1; cover of the other sites: none; site: the two atoms of one dimer, bridged)", "what_changes": "the top layers", "here": "the crystal's own, bridging the two atoms of one dimer (Si and Si)"}], "method": {"structures": "The slab has 7 atomic layers, and was built at the bulk's r²SCAN+rVV10 lattice constants. Its lowest two layers are held, as is the underside's ending of H. The top's reconstruction and cover were chosen, and weren't tested against others. A learned potential (or in a few steps a rule) proposed the step's product, and r²SCAN+rVV10 in our DFT code relaxed it and the surface before the step. Lower forms may exist. The periodic cell is 15.37 by 15.37 Å at 90°, with about 10 Å of vacuum along z. For this record each method relaxed all but the 64 held atoms again, in that same cell, by our quasi-Newton optimiser on VASP's forces, to 0.015 eV/Å unless a doubt says otherwise.", "dft": "Plane-wave PAW DFT in VASP 6.6.1, with a cutoff of 520 eV, the single k-point (0.25, 0.25), Gaussian smearing of 0.02 eV, a dipole correction, and no spin unless a note says so. A value is r²SCAN+rVV10's unless it names another method.", "vibrations": "Each method's force constants are from central differences of its forces, at ±0.03 Å, or ±0.015 Å for an H on C, N, O, F or another H. Only the atoms whose positions are listed move: the added and the reacting groups, some other groups whose bond to H the step stretches, shortens or turns, and some of the atoms that hold them. The others are held in place, and atoms that a translation of the slab relates share their constants.", "bands": "A band gathers nearby modes with one assignment, and gives their summed intensity and their mean wavenumber, weighted by the intensities of r²SCAN+rVV10's modes. Another method's modes, and those with every moving H replaced by D, are matched by overlap, and left out where that is poor. Modes under 300 cm⁻¹ aren't given, nor the slab's own, nor most that are dark because like groups move out of phase. A band's coupling is the kinetic energy that the held neighbours would have as free masses, as a share of its own. It's stated from 4%, where the band is less sure, and the band is left out from 8%, or from 30% for a ligand's own motion. Some that are given still lie among the slab's own phonons, and would mix with them.", "assignments": "Our code makes the assignments, by each bond's share of the potential energy and the bends' kinetic energies. Shares are rough for bends, and for bonds in a ring or a bridge, so a name with a share under half is unsure too. “On” lists a group's bonded neighbours, and a dash says nothing of a bond's order. Symmetric and antisymmetric compare a bridge's bonds to like atoms, and otherwise the like bonds of the atom that is named first. A force constant is the Cartesian one between the bond's two atoms, along the bond, and not a valence one.", "intensities": "An intensity is the usual double-harmonic one, per mole of cells, for only the named directions of the field. The normal one is from the slope of the whole cell's dipole, so it includes the slab's screening, and is that for a field in the vacuum. That slope is found from the forces in fields of ±0.1 V/Å. The in-plane one sums both directions, from PBEsol's Born charges by perturbation theory, with no dipole correction. These are rough on so few k-points, and what their sum misses zero by is taken off the slab's own heavy atoms. No in-plane one is given for a structure with spin, a gap under 0.5 eV or Born charges that failed our checks, where a band that looks weak may be strong for a field along the surface.", "anharmonicity": "“With anharmonicity” is an estimate for stretches of H, which takes each bond as a Morse oscillator whose exponent is from DFT's forces at ±0.06 Å, with one exponent for all of a carbon's H. It's rough for hydrogen-bonded groups."}, "known_errors": ["Against 31 measured bands of groups on semiconductors, r²SCAN+rVV10's wavenumbers (with anharmonicity for stretches of H, and otherwise harmonic) are a median 0.6% off, or 12 cm⁻¹, with 12 too high. 30 are within 6%, and the worst is 7% off. Of 23 differences of 20 cm⁻¹ or more between like bands, 23 have the right sign, and their median error is 30%. That passed our marks, which were a median of 2.5%, nine in ten within 6%, four signs in five, and differences to 50%.", "Intensities weren't checked on surfaces. In 21 measured bands of 8 small gases, r²SCAN+rVV10's are a median 18% off, and lie between 0.7 and 1.6 times the measured ones, which are themselves unsure by 10 to 20%.", "On 10 structures, letting one more shell of atoms move moved the bands above 1200 cm⁻¹ by a median of under 0.1% (at most 0.9%), and moved or split the lower ones by a median 0.7% (at most 7.4%). The former's intensities of over 10 km/mol changed by a median of under 1% (at most 87%).", "On 10 structures, a cutoff of 800 eV with finer grids (or on a metal a finer k-mesh and semicore shells) moved the bands above 1200 cm⁻¹ by a median 0.4% (at most 0.9%), and moved or split the lower ones by a median 0.2% (at most 2.1%). The former's intensities of over 10 km/mol changed by a median 3% (at most 25%).", "Wavenumbers are unscaled, and are for this one structure at rest, with its periodic images moving in phase. Overtones, Fermi resonances, line widths, temperature, other conformers and sites, and coupling to groups that are held are all left out."], "before_the_step": {"moving_atoms": "Si₃H₂", "modes_given": "7 of 15", "bands": [{"assignment": "antisymmetric Si–H stretch of SiH₂ on two Si", "at": "Si145", "modes": 1, "harmonic_per_cm": {"r²SCAN+rVV10": 2227, "rev-vdW-DF2": 2152, "PBEsol": 2151}, "with_anharmonicity_per_cm": 2149, "harmonic_with_D_per_cm": 1612, "normal_intensity_km_per_mol": {"r²SCAN+rVV10": 0.0, "rev-vdW-DF2": 0.0, "PBEsol": 0.0}, "in_plane_intensity_km_per_mol": {"PBEsol": 79}, "bond_Å": {"r²SCAN+rVV10": 1.482, "rev-vdW-DF2": 1.495, "PBEsol": 1.499}, "force_constant_eV_per_Å2": 17.0}, {"assignment": "symmetric Si–H stretch of SiH₂ on two Si", "at": "Si145", "modes": 1, "harmonic_per_cm": {"r²SCAN+rVV10": 2199, "rev-vdW-DF2": 2121, "PBEsol": 2120}, "with_anharmonicity_per_cm": 2120, "harmonic_with_D_per_cm": 1572, "normal_intensity_km_per_mol": {"r²SCAN+rVV10": 33, "rev-vdW-DF2": 34, "PBEsol": 28}, "in_plane_intensity_km_per_mol": {"PBEsol": 0.1}, "bond_Å": {"r²SCAN+rVV10": 1.482, "rev-vdW-DF2": 1.495, "PBEsol": 1.499}, "force_constant_eV_per_Å2": 17.0}, {"assignment": "scissor of SiH₂ on two Si", "at": "Si145", "modes": 1, "harmonic_per_cm": {"r²SCAN+rVV10": 880, "rev-vdW-DF2": 850, "PBEsol": 829}, "harmonic_with_D_per_cm": 645, "normal_intensity_km_per_mol": {"r²SCAN+rVV10": 62, "rev-vdW-DF2": 58, "PBEsol": 52}, "in_plane_intensity_km_per_mol": {"PBEsol": 1.5}}, {"assignment": "wag of SiH₂ on two Si", "at": "Si145", "modes": 1, "harmonic_per_cm": {"r²SCAN+rVV10": 569, "rev-vdW-DF2": 542, "PBEsol": 528}, "normal_intensity_km_per_mol": {"r²SCAN+rVV10": 0.0, "rev-vdW-DF2": 0.0, "PBEsol": 0.0}, "in_plane_intensity_km_per_mol": {"PBEsol": 16}}, {"assignment": "twist of SiH₂ on two Si", "at": "Si145", "share_percent": 80, "mixed_with": "motion of the slab's own bonds (20%)", "modes": 1, "harmonic_per_cm": {"r²SCAN+rVV10": 554, "rev-vdW-DF2": 534, "PBEsol": 524}, "harmonic_with_D_per_cm": 436, "normal_intensity_km_per_mol": {"r²SCAN+rVV10": 0.0, "rev-vdW-DF2": 0.0, "PBEsol": 0.0}, "in_plane_intensity_km_per_mol": {"PBEsol": 2.2}}, {"assignment": "Si–Si stretch of SiH₂ on two Si", "at": "Si145", "share_percent": 74, "mixed_with": "motion of the slab's own bonds (25%)", "modes": 1, "harmonic_per_cm": {"r²SCAN+rVV10": 516, "rev-vdW-DF2": 494, "PBEsol": 502}, "harmonic_with_D_per_cm": 505, "normal_intensity_km_per_mol": {"r²SCAN+rVV10": 0.3, "rev-vdW-DF2": 0.1, "PBEsol": 0.1}, "in_plane_intensity_km_per_mol": {"PBEsol": 3.8}, "bond_Å": {"r²SCAN+rVV10": 2.321, "rev-vdW-DF2": 2.337, "PBEsol": 2.328}, "force_constant_eV_per_Å2": 8.8}, {"assignment": "Si–Si stretch of SiH₂ on two Si", "at": "Si145", "share_percent": 69, "mixed_with": "motion of the slab's own bonds (31%)", "coupling_percent": 8, "modes": 1, "harmonic_per_cm": {"r²SCAN+rVV10": 430, "rev-vdW-DF2": 412, "PBEsol": 412}, "normal_intensity_km_per_mol": {"r²SCAN+rVV10": 0.0, "rev-vdW-DF2": 0.0, "PBEsol": 0.0}, "in_plane_intensity_km_per_mol": {"PBEsol": 3.6}, "bond_Å": {"r²SCAN+rVV10": 2.321, "rev-vdW-DF2": 2.337, "PBEsol": 2.329}, "force_constant_eV_per_Å2": 8.8}], "strongest_left_out_for_their_coupling": ["rock of SiH₂ on two Si"], "agreement": "rev-vdW-DF2's wavenumbers lie a mean 3.9% below r²SCAN+rVV10's, and it agrees on the order of 6 of 6 pairs of bands 20 to 200 cm⁻¹ apart. PBEsol's wavenumbers lie a mean 4.6% below r²SCAN+rVV10's, and it agrees on the order of 6 of 6 pairs of bands 20 to 200 cm⁻¹ apart.", "positions_Å": "Si11 8.46 7.69 13.66; Si12 10.89 7.69 13.63; Si145 9.70 7.69 15.62; H146 9.66 8.92 16.44; H147 9.66 6.45 16.44"}, "after_the_step": {"moving_atoms": "Si₃", "modes_given": "1 of 9", "bands": [{"assignment": "Si–Si stretch of Si on two Si", "at": "Si145", "share_percent": 78, "mixed_with": "motion of the slab's own bonds (20%)", "modes": 1, "harmonic_per_cm": {"r²SCAN+rVV10": 491, "rev-vdW-DF2": 467}, "normal_intensity_km_per_mol": {"r²SCAN+rVV10": 0.4, "rev-vdW-DF2": 0.4}, "bond_Å": {"r²SCAN+rVV10": 2.292, "rev-vdW-DF2": 2.314}, "force_constant_eV_per_Å2": 9.0}], "agreement": "rev-vdW-DF2's wavenumbers lie a mean 4.9% below r²SCAN+rVV10's.", "positions_Å": "Si11 8.29 7.68 13.75; Si12 10.92 7.72 13.71; Si145 9.62 8.80 15.25"}, "difference_spectrum": {"about": "r²SCAN+rVV10's harmonic spectrum of the moving groups alone, after the step less before, for a field along the normal, with Gaussian lines 20 cm⁻¹ wide at half height. These are its largest peaks above 950 cm⁻¹ that come from the bands given, each as the km/mol of one line of the same height. A band that only shifts makes a loss beside a gain, though one of the two can be too low or too weak to be listed. Gases aren't included. Nor are any groups that were held, whose intensities can change by as much or more, as an adsorbate screens or turns them.", "peaks": [{"per_cm": 2199, "loss": 33, "mostly": "symmetric Si–H stretch of SiH₂ on two Si"}]}, "notes": ["PBEsol gives no values after the step. It relaxed to another structure than r²SCAN+rVV10's, in which Si16–Si145 formed."], "run_times": ["r²SCAN+rVV10 relaxation in VASP, after a rough warm-up in PBEsol, 2 runs (145 to 147 atoms): 660 to 1,085 s each on 32 vCPUs (AMD EPYC).", "r²SCAN+rVV10 force constants and dipole derivatives by finite differences in VASP, after a rough warm-up in PBEsol, 3 runs (145 to 147 atoms): 4,277 to 7,460 s each on 32 vCPUs (AMD EPYC).", "r²SCAN+rVV10 forces in two fields along the normal in VASP, after a rough warm-up in PBEsol, 2 runs (145 to 147 atoms): 924 to 1,548 s each on 32 vCPUs (AMD EPYC, Intel Xeon).", "rev-vdW-DF2 relaxation in VASP, after a rough warm-up in PBEsol, 2 runs (145 to 147 atoms): 852 to 1,454 s each on 16 vCPUs (AMD EPYC).", "rev-vdW-DF2 force constants and dipole derivatives by finite differences in VASP, after a rough warm-up in PBEsol, 2 runs (145 to 147 atoms): 5,221 to 12,264 s each on 16 vCPUs (AMD EPYC).", "rev-vdW-DF2 forces in two fields along the normal in VASP, after a rough warm-up in PBEsol, 2 runs (145 to 147 atoms): 1,138 to 2,824 s each on 16 vCPUs (AMD EPYC).", "PBEsol relaxation in VASP, after a rough warm-up in PBEsol, 2 runs (145 to 147 atoms): 856 to 1,134 s each on 16 vCPUs (AMD EPYC, Intel Xeon).", "PBEsol force constants and dipole derivatives by finite differences in VASP, after a rough warm-up in PBEsol, 2 runs (145 to 147 atoms): 3,057 to 4,998 s each on 16 vCPUs (AMD EPYC).", "PBEsol Born charges by perturbation theory in VASP, after a rough warm-up in PBEsol (147 atoms): 1,420 s on 16 vCPUs (AMD EPYC).", "PBEsol forces in two fields along the normal in VASP, after a rough warm-up in PBEsol, 2 runs (145 to 147 atoms): 603 to 628 s each on 16 vCPUs (Intel Xeon)."]}